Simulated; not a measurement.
{"formula": "K3Hg11", "space_group": "Immm", "property": "relaxed structure and formation energy", "method": {"name": "r²SCAN", "program": "dft", "known_error": "On alloys and other crystals with few anions or none in our tests, it missed measured formation enthalpies by 0.05 eV per atom and volumes by 1.5% on average. Its competing phases and elements may have used any of our builds. Put on one zero, their energies agreed within 0.13 meV per atom in nine of ten, but about one magnetic run in fifty ended in another state."}, "notes": ["The values with spin–orbit coupling rest on a further run, with no atom moved. All the others leave it out.", "The hull is built from a list of measured and predicted phases of these elements, in the same method. Most of those were relaxed by a learned potential and then loosely by DFT, which in a few left the potential's cell as it was.", "The states at the Fermi level are averaged over about 0.1 eV.", "A label such as K1 counts that element's sites, in the structure's order.", "The formation energy is relative to bcc K and solid Hg.", "Our list of phases has no other structure of this formula, so none was compared."], "caution": "Some of these results are doubtful; see the notes after them.", "structure": {"cell": {"a": 5.199, "b": 10.525, "c": 15.074}, "sites": [["K", "2a", 0, 0, 0], ["K", "4i", 0, 0, 0.3018], ["Hg", "2d", 0.5, 0, 0.5], ["Hg", "4h", 0, 0.1954, 0.5], ["Hg", "8l", 0, 0.2886, 0.1384], ["Hg", "8l", 0, 0.3593, 0.3344]], "relaxed_in": "r²SCAN", "before_relaxation": {"source": "a measured one from the Crystallography Open Database", "space_group": "Immm", "cell": {"a": 5.122, "b": 10.063, "c": 14.782}, "sites": [["K", "2a", 0, 0, 0], ["K", "4i", 0, 0, 0.291], ["Hg", "2d", 0.5, 0, 0.5], ["Hg", "4h", 0, 0.1746, 0.5], ["Hg", "8l", 0, 0.292, 0.1402], ["Hg", "8l", 0, 0.3559, 0.341]]}}, "values": {"formation_energy_eV_per_atom": -0.233, "energy_above_hull_meV_per_atom": 9, "cohesive_energy_eV_per_atom": 0.78, "band_gap_eV": 0.0, "states_at_fermi_level_per_eV_per_atom": 0.32, "unenhanced_sommerfeld_coefficient_mJ_per_K2_per_mol_of_atoms": 0.74, "density_g_per_cm3": 9.36, "volume_Å3_per_atom": 29.46, "magnetic_order": "none", "formation_energy_with_spin_orbit_eV_per_atom": -0.241, "band_gap_with_spin_orbit_eV": 0.0, "states_at_fermi_level_with_spin_orbit_per_eV_per_atom": 0.33, "dimensions_of_bonding": 3, "is_polar": false, "nearest_neighbours_Å": {"Hg–Hg": 2.96, "K–Hg": 3.54}, "neighbours": {"K1": "16 Hg (4 at 3.68, 8 at 3.90 and 4 at 4.13 Å)", "K2": "16 Hg at 3.54 to 3.96 Å", "Hg1": "8 Hg (4 at 3.05 and 4 at 3.31 Å) and 4 K at 3.96 Å [cuboctahedron]", "Hg2": "8 Hg (2 at 3.03, 2 at 3.31 and 4 at 3.34 Å) and 4 K (2 at 3.63 and 2 at 4.13 Å) [1 more Hg at 4.11 Å]", "Hg3": "6 Hg (2 at 3.05, 2 at 3.06 and 2 at 3.34 Å) and 4 K (2 at 3.54, 1 at 3.68 and 1 at 3.91 Å)", "Hg4": "5 Hg at 2.96 to 3.06 Å and 5 K (2 at 3.63, 1 at 3.81 and 2 at 3.90 Å)"}, "lowest_mixture_of_other_formulas": [{"formula": "K2Hg7", "space_group": "P-3m1", "share_of_atoms": 0.9, "formation_energy_eV_per_atom": -0.248, "structure_is_from": "the Materials Project"}, {"formula": "KHg6", "space_group": "Pnma", "share_of_atoms": 0.1, "formation_energy_eV_per_atom": -0.175, "structure_is_from": "the Materials Project"}], "energy_above_that_mixture_meV_per_atom": 9}, "measured": ["Measured at an unlisted temperature: a = 5.122 Å, b = 10.063 Å and c = 14.782 Å (Todorov and Sevov, Journal of Solid State Chemistry, 2000; COD 6000171). The relaxed volume is 8.3% larger. In the measured cell, the relaxed fractional coordinates put every atom within 0.21 Å of its measured place. One K atom's 2 nearest K in the measured crystal lie at a mean of 4.30 Å, and in the relaxed one the same atoms lie at a mean of 4.55 Å. Either the calculation or the measurement may be at fault, since published coordinates are often much less sure than the cell.", "Measured: density 10.13 g/cm³ (α-La3Al11 type, X-ray density from lattice parameters).", "Measured: volume 27.21 Å³/atom (diffraction)."], "notes_on_the_results": {"notes": ["DFT reaches this structure both by itself and after a learned potential has taken the relaxation's first steps. No distortion of lower symmetry was looked for, except any that an order of spins or orbitals brings, so the crystal may be unstable against one.", "Its volume ends 8% larger than in the measured structure from which it began, which is beyond the usual error.", "No lower state came from starting with parallel spins."]}, "run_times": {"relaxation_and_ground_state": ["The learned potential PET-MAD, first guess at the structure, which DFT may not use (14 atoms): 13 s on 4 vCPUs (AMD EPYC).", "r²SCAN single point, 3 runs (14 atoms): from 22 s (96 k-points, light settings) to 28 s (45 k-points, spin-polarised) on 4 vCPUs (AMD EPYC), summing to 73 s.", "r²SCAN single point, 3 runs (14 atoms): from 11 s (96 k-points, spin-polarised, light settings) to 13 s (288 k-points) on 16 vCPUs (AMD EPYC), summing to 36 s.", "r²SCAN relaxation, 2 runs (14 atoms): 10 s (48 k-points, 4 steps) and 23 s (96 k-points, 7 steps) on 16 vCPUs (AMD EPYC).", "r²SCAN single point with band energies (14 atoms, 135 k-points, bands at 116 k-points): 21 s on 16 vCPUs (AMD EPYC).", "r²SCAN single point with density of states (14 atoms, 60 k-points, 480-point k-mesh for the density of states): 16 s on 16 vCPUs (AMD EPYC).", "r²SCAN+SOC single point with density of states (14 atoms, 60 k-points, 480-point k-mesh for the density of states): 49 s on 16 vCPUs (AMD EPYC).", "Together these used 47 vCPU-minutes."]}}